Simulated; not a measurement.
{"subject": "Diffusion of one Co adatom on bare monoclinic HfO₂(-111)", "series": ["Adatoms on bare monoclinic HfO₂(-111), in which the adatom changes", "Co adatoms on bare faces of compounds and semiconductors, in which the substrate changes"], "substrate": "The cell has Hf₃₆O₇₂ and one adatom, in 11.87 × 12.09 Å at 114°, and is 24.3 Å high. The slab was cut from the bulk crystal, with 3 trilayers, of which the lowest is held. Its back is bare. Its lattice constants are r²SCAN+rVV10's. The clean slab was relaxed in each semilocal method, also from one random shake, which found nothing lower by over 0.02 eV.", "method": {"r²SCAN+rVV10": "Plane-wave PAW in the DFT code, with a cutoff of 570 eV (the middle of a smooth one), 2 × 2 k-points centred on Γ, Gaussian smearing of 0.01 eV extrapolated to zero, and a dipole correction. Spin is collinear, with a free moment. Each site and saddle is converged to 0.03 eV/Å on DFT's own forces, and each saddle's DFT curvature along its path is negative or nearly zero, unless a doubt says otherwise. Forces had an SCF tolerance of 1e-6 eV an atom, which is looser than the default. Each energy had the default, and the program's search for lower electronic states.", "rev-vdW-DF2": "Converged in the same way in the same cell, with a cutoff of 510 eV. r²SCAN+rVV10's points didn't give its barriers, so it had a search of its own, from those paths.", "PBEsol": "Converged in the same way in the same cell, with a cutoff of 510 eV. r²SCAN+rVV10's points didn't give its barriers, so it had a search of its own, from those paths.", "HSE06+D3(BJ)": "Single points on r²SCAN+rVV10's structures, at 510 eV, with the search for lower electronic states. D3 has its published weights, under which its coefficients can jump along a path, so the barriers are HSE06's without it. Only each route's highest saddle was repeated.", "search": "The learned potential PET-OMat-S v1.0.0, corrected to this case's 403 r²SCAN+rVV10 points, proposed the structures. From 31 unlike places it found 23 sites and traced 46 paths between sites. Exchange with the surface's atoms isn't covered. Every energy here is DFT's, but which sites a saddle joins, and the stability of each point in other directions, rest on that corrected potential. Its last rounds also let routes stop at minima beneath the surface that lie above the lowest site, and those then count among its sites.", "left_out": "The energies have no zero-point or thermal part, and no spin–orbit coupling. The cell is neutral, and the surface has no defects but those named."}, "known_errors": ["Against 87 measured barriers on flat faces, mostly of metals, r²SCAN+rVV10's median error is 26% (0.08 eV), more often too high than too low, which misses our mark of 20%. Between cases that share an adatom or a substrate and differ by over 0.1 eV, it has the right order in 169 of 186 pairs, with a mean error of 47% of the mean difference. The measurements have errors too, and those of different laboratories sometimes differ severalfold. Only 9 of them aren't on metals (Ge(001), Si(001), TiO2(110), graphene), and there the median error is 31% (0.09 eV), or 26% in PBEsol.", "Against 26 measured adsorption energies of metal atoms, nearly all on metals, r²SCAN+rVV10's median error is 26% (0.53 eV; always guessing the measured median gives 15%), and it binds too strongly in 21. That misses our mark of 10%.", "A harder search from other starts, begun on another potential, was made for 19 random cases of this sort (4 slower ones, on the less symmetric faces above all, had not ended, and may do worse). It changed 1 of 18 barriers by over 0.03 eV (+0.12 eV), and 3 more had a value in only one of the searches. Rearranged structures are only met by chance, and it met one over 0.1 eV below the usual search's lowest in 4 of those cases. In one its lowest site was 0.1 eV (3%) lower.", "Thicker or wider slabs of this sort weren't tried with an adatom."], "meanings": "An adsorption energy is from the clean slab and the free atom, and is negative where the atom binds. A barrier for hopping is the highest saddle on the lowest route that was found from the adatom's lowest site to a copy of it, less that site's energy. A structure counts as rearranged, and not as a site, if an atom of the slab has left its place, or if the adatom lies over 2 Å below where it would touch the slab from above (by covalent radii).", "doubts": ["Some of these results are doubtful; see the notes after them."], "energies_eV": {"barrier for hopping, in the easiest direction": {"r²SCAN+rVV10": 1.025, "HSE06": 0.741}, "adsorption energy": {"r²SCAN+rVV10": -2.291, "rev-vdW-DF2": -2.532, "PBEsol": -3.13, "HSE06+D3(BJ)": -1.503}}, "not_found": ["rev-vdW-DF2 has no barrier for hopping in the easiest direction, as its search ended with no route whose site and highest saddle it had both matched to converged ones.", "PBEsol has no barrier for hopping in the easiest direction, as its search ended with no route whose site and highest saddle it had both matched to converged ones."], "agreement_between_methods": ["The barrier for hopping spans 0.284 eV among these 2 methods, or 32% of their mean size.", "The adsorption energy spans 1.627 eV among these 4 methods, or 69% of their mean size.", "They agree on the sign of each energy that more than one of them gives."], "rates_per_second": {"about": "At 25, 100, 250 and 400 °C, for crossing one copy of that saddle from the site that its barrier counts from, by transition-state theory with no tunnelling or recrossing. Every method takes r²SCAN+rVV10's prefactors, which treat the adatom alone, on a held slab, as a quantum harmonic oscillator. The prefactors haven't been checked against measurements, and an error of 0.1 eV in a barrier changes a rate 49-fold at 25 °C and 5.6-fold at 400 °C.", "hopping, in the easiest direction": {"prefactor": "1.7e13, 1.6e13, 1.6e13, 1.5e13 (from vibrations of 4.5, 6.6 and 8.2 THz at the site, and 3.2 and 4.9 THz across the saddle)", "r²SCAN+rVV10": "7.9e-5, 2.3e-1, 2.1e3, 3.3e5", "HSE06": "5.0e0, 1.6e3, 1.1e6, 4.4e7", "fastest_over_slowest": "6.3e4, 6.9e3, 5.4e2, 1.3e2"}}, "routes_in_r²SCAN+rVV10": {"barrier for hopping, in the easiest direction": "Routes of this height span the whole plane. On the corrected potential one of them has 8 moves, of 0.7, 0.5, 2.2, 0.6, 1.3, 1.8, 1.8 and 1.6 Å, and advances by (0.6, 7.4) Å."}, "sites_and_saddles_in_r²SCAN+rVV10": {"lowest site": {"nearest_neighbours_A": "1 O at 1.91, 1 O at 1.98, 1 O at 2.10, 1 Hf at 2.35, 1 Hf at 2.69", "height_over_the_clean_slab's_outermost_atom_A": 0.05, "most_displaced_atom_of_the_slab": "O, by 0.89 Å", "adatom's_Bader_charge_e": 0.38, "adatom's_Hirshfeld_moment_muB": 1.33, "cell's_moment_muB": 1.0, "highest_filled_and_lowest_empty_level_at_the_sampled_k_points_from_the_vacuum_eV": {"r²SCAN+rVV10": [-4.24, -2.53], "HSE06+D3(BJ)": [-4.61, -2.11]}, "atoms_around_the_adatom_A": "Co 0.00 0.00 0.00; O -1.51 1.16 -0.09; O 1.38 -1.02 -0.98; O 1.44 1.53 -0.04; Hf -0.69 -1.92 -1.17; Hf -0.09 2.51 -0.97; Hf 2.54 0.69 -1.51; O 0.87 1.64 -2.54; O -2.60 -1.08 -1.86; Hf -3.10 0.94 -1.38; O 0.61 -3.48 -1.04; O -0.58 -1.88 -3.22; O -1.88 2.47 -2.24; O -1.93 -3.35 -0.43; Hf 2.49 -2.79 -1.49"}, "saddle of the hop": {"energy_over_the_lowest_site_eV": 1.025, "nearest_neighbours_A": "1 O at 2.16, 1 O at 2.20, 1 Hf at 2.68, 1 Hf at 2.79", "height_over_the_clean_slab's_outermost_atom_A": 0.77, "most_displaced_atom_of_the_slab": "O, by 0.14 Å", "adatom's_Bader_charge_e": 0.14, "adatom's_Hirshfeld_moment_muB": 2.81, "cell's_moment_muB": 3.0, "highest_filled_and_lowest_empty_level_at_the_sampled_k_points_from_the_vacuum_eV": {"r²SCAN+rVV10": [-4.78, -3.41], "HSE06+D3(BJ)": [-4.73, -2.61]}, "adatom's_rough_share_of_the_motion_along_the_path": 0.85, "atoms_around_the_adatom_A": "Co 0.00 0.00 0.00; O -0.67 -1.31 -1.59; O 0.08 0.98 -1.97; Hf 1.30 -0.82 -2.19; Hf -1.97 0.44 -1.93; O 0.21 3.44 -0.77; O -3.12 -1.14 -1.25; Hf 1.31 2.65 -2.20; O 3.18 -1.25 -1.38; O -2.52 2.47 -1.33; O 2.46 0.75 -2.91; Hf -1.97 -3.02 -1.67; O -0.45 -3.90 -0.77"}, "other site 1": {"energy_over_the_lowest_site_eV": 0.058, "nearest_neighbours_A": "1 O at 1.79, 1 O at 1.88, 1 Hf at 2.33", "height_over_the_clean_slab's_outermost_atom_A": 0.4, "most_displaced_atom_of_the_slab": "O, by 0.90 Å", "adatom's_Bader_charge_e": 0.3, "adatom's_Hirshfeld_moment_muB": 1.19, "cell's_moment_muB": 1.0, "highest_filled_and_lowest_empty_level_at_the_sampled_k_points_from_the_vacuum_eV": {"r²SCAN+rVV10": [-4.31, -2.49]}, "atoms_around_the_adatom_A": "Co 0.00 0.00 0.00; O -1.49 -0.89 -0.44; O 1.72 0.65 -0.39; Hf 0.26 1.83 -1.42; O 1.59 -1.82 -1.61; Hf -0.44 -2.47 -1.52; O 1.23 0.87 -2.93; O -1.59 1.53 -2.48; Hf -2.87 0.01 -1.73; Hf 2.80 -0.16 -1.87; O -0.92 3.55 -0.92; O 1.58 3.38 -1.13; O -2.43 -1.94 -2.41"}, "other site 2": {"energy_over_the_lowest_site_eV": 0.17, "nearest_neighbours_A": "1 O at 1.86, 1 O at 1.95, 1 Hf at 2.59, 1 Hf at 2.64", "height_over_the_clean_slab's_outermost_atom_A": 0.5, "most_displaced_atom_of_the_slab": "O, by 1.25 Å, with its neighbours 1 Co at 1.86, 1 Hf at 2.01, 1 Hf at 2.26 Å", "adatom's_Bader_charge_e": 0.29, "adatom's_Hirshfeld_moment_muB": 1.4, "cell's_moment_muB": 1.0, "highest_filled_and_lowest_empty_level_at_the_sampled_k_points_from_the_vacuum_eV": {"r²SCAN+rVV10": [-4.35, -2.96]}, "atoms_around_the_adatom_A": "Co 0.00 0.00 0.00; O -1.49 1.04 -0.40; O 1.63 0.96 -0.47; Hf 0.19 2.15 -1.42; Hf -0.23 -2.07 -1.62; O 1.75 -1.40 -1.81; Hf -2.84 0.64 -1.83; O -2.22 -1.34 -2.30; O 1.21 1.33 -2.98; Hf 2.86 0.31 -1.98; O -1.52 2.12 -2.70; O -1.51 -3.56 -0.94; O 0.99 -3.72 -1.38"}, "other site 3": {"energy_over_the_lowest_site_eV": 0.211, "nearest_neighbours_A": "1 O at 1.92, 1 O at 2.25, 1 Hf at 2.70, 1 Hf at 2.98", "height_over_the_clean_slab's_outermost_atom_A": 0.77, "most_displaced_atom_of_the_slab": "O, by 0.20 Å", "adatom's_Bader_charge_e": 0.18, "adatom's_Hirshfeld_moment_muB": 2.68, "cell's_moment_muB": 3.0, "highest_filled_and_lowest_empty_level_at_the_sampled_k_points_from_the_vacuum_eV": {"r²SCAN+rVV10": [-4.54, -2.76]}, "atoms_around_the_adatom_A": "Co 0.00 0.00 0.00; O -0.62 -1.67 -0.73; O -0.96 0.73 -1.89; Hf 1.04 1.31 -2.12; Hf -2.26 -0.90 -1.72; O 1.44 -0.68 -2.72; O 3.01 0.90 -1.40; Hf 0.45 -2.60 -2.24; O -0.13 3.10 -1.92; O -3.33 0.99 -1.23; O 2.27 -2.68 -1.22; Hf -2.13 2.54 -1.95; O -1.28 -1.74 -3.24; Hf 3.48 -1.12 -1.93"}}, "in_the_other_searches": {"rev-vdW-DF2": {"lowest site": {"nearest_neighbours_A": "1 O at 1.78, 1 O at 1.88, 1 Hf at 2.35", "size_of_the_adatom's_moment_muB": 1.05}}, "PBEsol": {"lowest site": {"nearest_neighbours_A": "1 O at 1.76, 1 O at 1.86, 1 Hf at 2.33", "size_of_the_adatom's_moment_muB": 1.03}}}, "clean_surface": {"band_edges_on_a_Γ_centred_2x2_mesh_from_the_vacuum_eV": {"r²SCAN+rVV10": [-6.84, -2.36], "HSE06+D3(BJ)": [-7.53, -1.91]}, "the_same_at_the_k_points_of_the_adatom's_runs,_which_can_miss_the_edges": {"r²SCAN+rVV10": [-6.84, -2.36], "HSE06+D3(BJ)": [-7.53, -1.91]}}, "free_atom": {"moment_muB": {"r²SCAN+rVV10": 3.0, "rev-vdW-DF2": 3.0, "PBEsol": 3.0, "HSE06+D3(BJ)": 3.0}}, "notes_on_the_results": {"doubts": ["The search in r²SCAN+rVV10 ended with a site or path that DFT hadn't converged and that might change a barrier.", "r²SCAN+rVV10 converged on a lower saddle than the one given, which the search's last paths don't include, so it may have missed a lower route.", "For the lowest site, the program warned in HSE06+D3(BJ) that D3's coefficients switch near this geometry, which affects the adsorption energy.", "In r²SCAN+rVV10 and HSE06+D3(BJ) the spin differs between a site and its saddle. The barrier assumes that it changes freely, and a crossing of the two states elsewhere on the path could lie higher."]}, "run_times": ["r²SCAN+rVV10 relaxation of a clean slab (108 atoms): 314 s on 16 vCPUs (AMD EPYC).", "search for sites and paths on the learned potential PET-OMat-S v1.0.0 (109 atoms): 1,032 s on 16 vCPUs (Intel Xeon).", "r²SCAN+rVV10 single points that steer the search in the DFT code, 38 runs (109 atoms): 372 to 2,702 s each on 16 vCPUs (AMD EPYC, AMD EPYC 9755, Intel Xeon, Intel Xeon 6975P-C, Intel Xeon Platinum 8488C).", "search for sites and paths on the learned potential PET-OMat-S v1.0.0, corrected to the DFT points so far, 20 runs (109 atoms): 2,398 to 8,278 s each on 16 vCPUs (AMD EPYC, Intel Xeon).", "r²SCAN+rVV10 points that settle a minimum, and its search for lower states, in the DFT code, 2 runs (109 atoms): 1,104 to 1,545 s each on 16 vCPUs (AMD EPYC, Intel Xeon 6975P-C).", "r²SCAN+rVV10 points that settle a saddle, and its search for lower states, in the DFT code, 10 runs (109 atoms): 1,559 to 22,222 s each on 16 vCPUs (AMD EPYC, AMD EPYC 9755, Intel Xeon, Intel Xeon 6975P-C).", "r²SCAN+rVV10 single points that steer the search in the DFT code, 15 runs (109 atoms): 21 to 59 s each on one H100.", "r²SCAN+rVV10 points that settle a saddle, and its search for lower states, in the DFT code, 25 runs (109 atoms): 80 to 1,042 s each on one H100.", "r²SCAN+rVV10 points that settle a minimum, and its search for lower states, in the DFT code, 9 runs (109 atoms): 80 to 293 s each on one H100.", "r²SCAN+rVV10 single point of a clean slab, with the search for lower states, in the DFT code (108 atoms): 227 s on 16 vCPUs (AMD EPYC).", "r²SCAN+rVV10 states of a free atom in the DFT code (1 atoms): 275 s on 8 vCPUs (AMD EPYC).", "r²SCAN+rVV10 single point of a clean slab, for its band edges, in the DFT code (108 atoms): 9 s on one H200.", "r²SCAN+rVV10 single points for the adatom's vibrations in the DFT code, 3 runs (109 atoms): 62 to 110 s each on one H100.", "rev-vdW-DF2 relaxation of a clean slab, 2 runs (108 atoms): 100 to 185 s each on 16 vCPUs (AMD EPYC, Intel Xeon 6975P-C).", "rev-vdW-DF2 single point of a clean slab, with the search for lower states, in the DFT code (108 atoms): 292 s on 16 vCPUs (Intel Xeon).", "rev-vdW-DF2 states of a free atom in the DFT code (1 atoms): 67 s on 8 vCPUs (AMD EPYC).", "rev-vdW-DF2 points that settle a minimum, and its search for lower states, in the DFT code, 3 runs (109 atoms): 48 to 72 s each on one H100.", "rev-vdW-DF2 points that settle a saddle, and its search for lower states, in the DFT code, 3 runs (109 atoms): 52 to 74 s each on one H100.", "rev-vdW-DF2 single points that steer the search in the DFT code, 12 runs (109 atoms): 23 to 39 s each on one H100.", "PBEsol relaxation of a clean slab, 2 runs (108 atoms): 100 to 491 s each on 16 vCPUs (Intel Xeon, Intel Xeon 6975P-C).", "PBEsol single point of a clean slab, with the search for lower states, in the DFT code (108 atoms): 836 s on 16 vCPUs (Intel Xeon).", "PBEsol states of a free atom in the DFT code (1 atoms): 52 s on 8 vCPUs (AMD EPYC).", "PBEsol points that settle a minimum, and its search for lower states, in the DFT code, 3 runs (109 atoms): 42 to 74 s each on one H100.", "PBEsol points that settle a saddle, and its search for lower states, in the DFT code, 3 runs (109 atoms): 42 to 82 s each on one H100.", "search for sites and paths on the learned potential PET-MAD-S v1.6.0, corrected to the DFT points so far (109 atoms): 13,582 s on 16 vCPUs (AMD EPYC).", "PBEsol single points that steer the search in the DFT code, 12 runs (109 atoms): 21 to 30 s each on one H100.", "HSE06+D3(BJ) single point of a clean slab, with the search for lower states, in the DFT code (108 atoms): 1,748 s on 32 vCPUs (AMD EPYC).", "HSE06+D3(BJ) states of a free atom in the DFT code (1 atoms): 136 s on 8 vCPUs (AMD EPYC).", "HSE06+D3(BJ) single point of a clean slab, for its band edges, in the DFT code (108 atoms): 179 s on 32 vCPUs (AMD EPYC).", "HSE06+D3(BJ) single points, with the search for lower states, in the DFT code (109 atoms): 359 s on one H100."]}